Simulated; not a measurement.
{"formula": "CsAgYBr6", "space_group": "C2", "property": "refractive index and optical absorption", "method": {"name": "r²SCAN+rVV10 by independent particles, moved to HSE06's gap, without excitons, local fields, phonons or spin–orbit coupling", "program": "dft", "known_error": "We have no test on magnets, and in our tests on 54 other crystals with direct gaps over 1.2 eV, it missed the refractive index measured below the gap by 3% on average."}, "notes": ["The onsets share the error of HSE06's gap. We have no test on such magnets, and in our tests on 44 magnetic insulators of 3d metals HSE06 missed the measured gap by 0.7 eV on average.", "The remaining notes are on the crystal's structure and ground state.", "Without a U, the gap in r²SCAN+rVV10 of a compound with moments on an open d shell can be several times too narrow.", "r²SCAN+rVV10 can choose the wrong magnetic order, or give one to a crystal that really has none."], "caution": "Some of these results are doubtful; see the notes after them.", "values": {"refractive_index_at_long_wavelengths": 1.96, "electronic_permittivity": 3.85, "refractive_index_at_589_nm": 2.33, "refractive_index_at_589_nm_by_polarisation": {"at 38° from a": 1.73, "at 43° from c": 2.35, "along b": 2.9}, "birefringence_at_long_wavelengths": 0.354, "birefringence_at_589_nm": 1.175, "abbe_number": null, "onset_of_direct_absorption_at_1_per_μm_eV": 1.29, "onset_above_band_gap_eV": 0.09, "onset_of_direct_absorption_at_10_per_μm_eV": 1.3, "direct_absorption_at_589_nm_per_μm": 16, "efficiency_of_an_ideal_solar_cell_0.5_μm_thick_by_direct_absorption_percent": 19.9}, "structure": {"cell": {"a": 7.471, "b": 11.64, "c": 8.037, "beta": 95.36}, "sites": [["Cs", "2a", 0, 0, 0], ["Ag", "2b", 0, 0.3031, 0.5], ["Y", "2b", 0, 0.6541, 0.5], ["Br", "4c", 0.1256, 0.4645, 0.7021], ["Br", "4c", 0.1856, 0.787, 0.7354], ["Br", "4c", 0.1893, 0.1484, 0.6747]], "relaxed_in": "r²SCAN+rVV10", "starting_structure": "a calculated one from the Alexandria database"}, "ground_state": {"method": "r²SCAN+rVV10", "program": "dft", "energy_above_hull_meV_per_atom": 81, "magnetic_order": "antiferromagnetic"}, "notes_on_the_results": {"notes": ["Every transition is moved up by 0.74 eV, which makes the least direct gap 1.29 eV, as in HSE06. The band gap in HSE06 is 1.20 eV, and without phonons nothing is absorbed between the two.", "The transition across r²SCAN+rVV10's least direct gap is weak: its Kane energy 2|p|²/m is 0.02 eV, as a mean over polarisations. No transition at that point up to 3.0 eV higher has a mean Kane energy of 1 eV. But absorption is strong just above that gap, so the transition across the least direct gap doesn't describe the edge.", "Up to 8 eV, the mean ε₂, smoothed by 0.1 eV, has 5 peaks, of which the lowest in energy and the most prominent are 0.99 at 1.3 eV, 3.4 at 2.1 eV, 1.5 at 3.8 eV and 3.3 at 6.2 eV.", "Light of 589 nm lies above the direct gap, so the index there is the real part of a complex one, which we haven't tested and which can change fast with the wavelength. The mean index doesn't rise from 656 nm to 486, where it is 2.31 and 1.59, so it has no Abbe number.", "The mean indices, the absorption, its onsets and the efficiency are from n and k averaged over the three principal polarisations, whose permittivities are the eigenvalues of the complex tensor. The electronic permittivity is the mean of those eigenvalues in the static limit, and so needn't be the mean index squared. At 589 nm the three polarisations have indices of 1.74, 2.34 and 2.90, and coefficients 4πk/λ of 0.90, 16 and 31 per μm. Where the polarisations differ much, a real film or powder can be far from their mean, depending on its grains' size and orientation.", "Sunlight (AM1.5G) offers 39.9 mA/cm² above the band gap of 1.20 eV, of which a film 500 nm thick on a mirror, with no reflection at its front, absorbs 24.2 by direct transitions. With only the radiative loss of a perfect absorber with that gap, a film's efficiency would be 19.9%. That is as uncertain as the absorption near the edge.", "The shift exceeds the gap that it corrects, so the strength of the absorption near the edge is uncertain. Where that absorption is strong, the index is uncertain too, even at long wavelengths. In a magnet one shift for all transitions is crude, and those within an ion's own shell, which colour many such crystals, are missing."]}, "run_times": {"this_property": ["HSE06 single point with band energies (18 atoms, 12 k-points, bands at 6 k-points, spin-polarised): 78 s on 32 vCPUs (Intel Xeon).", "r²SCAN+rVV10 single point with independent-particle optics (18 atoms, 72 k-points, 208 bands, k·p interpolation between the k-points, spin-polarised): 4.9 min on 16 vCPUs (Intel Xeon).", "r²SCAN+rVV10 single point with independent-particle optics (18 atoms, 72 k-points, 1 k-point for the optics, 42 empty bands, spin-polarised): 2.1 min on 16 vCPUs (Intel Xeon).", "Together these used 2.6 vCPU-hours."]}}